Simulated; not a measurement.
{"formula": "YAgAl4Ge2", "space_group": "R-3m", "property": "electric field gradients and quadrupole couplings", "method": {"name": "r²SCAN", "program": "dft", "known_error": "In our tests on 74 crystals, 83 quadrupole couplings of various elements lay typically 10% from the measured ones, and within 25% four times in five, though small ones can be far off."}, "notes": ["The gradients are for atoms at rest. Vzz is the tensor's principal value of largest size. A coupling is the size of eQVzz/h, for the isotope's tabulated quadrupole moment Q (Stone, IAEA, INDC(NDS)-0833, 2021). A site's number counts its element's sites in the structure's order."], "caution": "Some of these results are doubtful; see the notes after them.", "values": {"sites": {"Y": {"Vzz_1e21_V_per_m2": 0.5, "asymmetry": 0.0}, "Ag": {"Vzz_1e21_V_per_m2": 1.97, "asymmetry": 0.0}, "Al1": {"Vzz_1e21_V_per_m2": 1.39, "asymmetry": 0.0, "Vzz_axis": "along c (towards a neighbouring Ge)", "isotope": "27Al", "quadrupole_coupling_size_MHz": 4.91, "highest_NQR_line_MHz": 1.47}, "Al2": {"Vzz_1e21_V_per_m2": -1.38, "asymmetry": 0.0, "Vzz_axis": "along c (towards a neighbouring Ag)", "isotope": "27Al", "quadrupole_coupling_size_MHz": 4.88, "highest_NQR_line_MHz": 1.46}, "Ge": {"Vzz_1e21_V_per_m2": -2.2, "asymmetry": 0.0, "isotope": "73Ge", "quadrupole_coupling_size_MHz": 10.4, "highest_NQR_line_MHz": 1.74}}}, "structure": {"cell": {"a": 4.21, "c": 31.04}, "sites": [["Y", "3a", 0, 0, 0], ["Ag", "3b", 0, 0, 0.5], ["Al", "6c", 0, 0, 0.1928], ["Al", "6c", 0, 0, 0.4166], ["Ge", "6c", 0, 0, 0.2776]], "relaxed_in": "r²SCAN", "starting_structure": "a guess, made by putting other elements into another crystal's structure, and relaxing or resizing it with learned potentials"}, "ground_state": {"method": "r²SCAN", "program": "dft", "energy_above_hull_meV_per_atom": 0, "magnetic_order": "none"}, "notes_on_the_results": {"notes": ["By Löwdin's projections, Al1's p orbital along the axis of Vzz holds 0.63 electrons, and the two across it 0.80 each on average; Al2's p orbital along the axis of Vzz holds 0.78 electrons, and the two across it 0.60 each on average. These counts move charge from anions to cations, so they compare only between sites with like neighbours, and to about 0.03 electron. In our tests an imbalance of under 0.2 electron followed the gradient poorly.", "At Y, Ag and Ge, a coarser mesh of k-points may change the gradient by up to a quarter, or by 0.04 × 10²¹ V/m² where it is small."]}, "run_times": {"this_property": ["r²SCAN single point with electric field gradients, 2 runs (8 atoms): 7 s (1,250 k-points) and 10 s (2,646 k-points) on 16 vCPUs (AMD EPYC).", "r²SCAN single point (8 atoms, 722 k-points): 12 s on 4 vCPUs (AMD EPYC).", "Together these used 5.3 vCPU-minutes."]}}